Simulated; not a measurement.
{"formula": "Sr3Ir2Sb3", "space_group": "Cmcm", "property": "electric field gradients and quadrupole couplings", "method": {"name": "r²SCAN+rVV10", "program": "dft", "known_error": "These runs use's own PAW data, which differ from the ground state's."}, "notes": ["The gradients are for atoms at rest. Vzz is the tensor's principal value of largest size. A coupling is the size of eQVzz/h, for the isotope's tabulated quadrupole moment Q (Stone, IAEA, INDC(NDS)-0833, 2021). A site's number counts its element's sites in the structure's order.", "Spin–orbit coupling is left out, which can move the gradients at and beside Ir and Sb. In our tests it moved some heavy elements' by next to nothing, and Bi's in Bi₂Se₃ by over half."], "caution": "Some of these results are doubtful; see the notes after them.", "structure": {"cell": {"a": 4.619, "b": 11.652, "c": 15.614}, "sites": [["Sr", "4c", 0, 0.1385, 0.25], ["Sr", "8f", 0, 0.4259, 0.1088], ["Ir", "8f", 0, 0.2894, 0.6022], ["Sb", "4c", 0, 0.8354, 0.25], ["Sb", "8f", 0, 0.1476, 0.0361]], "relaxed_in": "r²SCAN+rVV10", "starting_structure": "a calculated one from the Alexandria database"}, "values": {"sites": {"Sr1": {"Vzz_1e21_V_per_m2": 4.52, "asymmetry": 0.18, "isotope": "87Sr", "quadrupole_coupling_size_MHz": 33.3, "highest_NQR_line_MHz": 5.54}, "Sr2": {"Vzz_1e21_V_per_m2": -4.62, "asymmetry": 0.34, "isotope": "87Sr", "quadrupole_coupling_size_MHz": 34.1, "highest_NQR_line_MHz": 5.62}, "Ir": {"Vzz_1e21_V_per_m2": 14.3, "asymmetry": 0.04, "Vzz_axis": "towards a neighbouring Sb", "isotope": "191Ir", "quadrupole_coupling_size_MHz": 281, "highest_NQR_line_MHz": 141}, "Sb1": {"Vzz_1e21_V_per_m2": 11.3, "asymmetry": 0.9, "isotope": "121Sb", "quadrupole_coupling_size_MHz": 148, "highest_NQR_line_MHz": 39.8}, "Sb2": {"Vzz_1e21_V_per_m2": 20.1, "asymmetry": 0.08, "isotope": "121Sb", "quadrupole_coupling_size_MHz": 265, "highest_NQR_line_MHz": 79.2}}}, "ground_state": {"method": "r²SCAN+rVV10", "program": "dft", "energy_above_hull_meV_per_atom": 87, "magnetic_order": "none"}, "notes_on_the_results": {"notes": ["Among the atoms of Ir, Vzz lies along 2 different directions.", "By Löwdin's projections in the DFT code, Ir's d orbitals hold 8.23 electrons, and dxy + dx²−y² − (dxz + dyz)/2 − dz² is −0.02, with z along the axis of Vzz. These counts move charge from anions to cations, so they compare only between sites with like neighbours, and to about 0.03 electron. A positive imbalance makes Vzz more positive, but uneven p orbitals, which aren't counted, often outweigh it.", "The gradient at Ir is less sure than the known error says.", "At Sr1, Sr2, Sb1 and Sb2, a coarser mesh of k-points may change the gradient by up to a quarter, or by 0.04 × 10²¹ V/m² where it is small.", "Where the asymmetry is near 1, Vzz's sign and axis say little."]}, "run_times": {"this_property": ["r²SCAN+rVV10 single point with electric field gradients (16 atoms, 480 k-points): 2.7 min on 4 vCPUs (Intel Xeon).", "r²SCAN+rVV10 single point with electric field gradients on a coarser k-mesh as a check (16 atoms, 288 k-points): 3.0 min on 4 vCPUs (Intel Xeon).", "r²SCAN+rVV10 single point (16 atoms, 288 k-points): 42 s on 16 vCPUs (Intel Xeon).", "Together these used 34 vCPU-minutes."]}}